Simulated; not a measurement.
{"formula": "LiHgPu2O8", "space_group": "Cmmm", "property": "band gap", "method": {"name": "HSE06, without phonons or spin–orbit coupling", "program": "dft", "known_error": "We have no test on such magnets, and in our tests on four magnetic dioxides of actinides HSE06 missed the measured gap by 0.3 eV on average."}, "notes": ["The least direct gap is taken within one spin.", "Spin–orbit coupling, which is left out, splits a partly filled f shell, and may change this gap markedly.", "Coordinates of k are in the reciprocal axes of the conventional cell.", "The remaining notes are on the crystal's structure and ground state.", "A partly filled 5f shell has several states in r²SCAN, and a calculation can end in one that is up to 0.1 eV per atom above the lowest, with another gap and another ranking of the magnetic orders.", "r²SCAN puts the filled 5f levels of plutonium too high and the empty ones too low, so the real gap may be much wider than r²SCAN's, as it was by 1.5 to 2 eV in our tests of three dioxides.", "r²SCAN can choose the wrong magnetic order, or give one to a crystal that really has none."], "caution": "The crystal's structure or ground state is in some doubt; see the notes after the results.", "structure": {"cell": {"a": 6.619, "b": 7.068, "c": 7.093}, "sites": [["Li", "2a", 0, 0, 0], ["Hg", "2d", 0, 0, 0.5], ["Pu", "4l", 0, 0.5, 0.2388], ["O", "4g", 0.304, 0, 0], ["O", "4h", 0.3067, 0, 0.5], ["O", "8n", 0, 0.2446, 0.2325]], "relaxed_in": "r²SCAN", "starting_structure": "a calculated one from the Alexandria database"}, "values": {"band_gap_eV": 0.71, "gap_type": "indirect", "valence_top_at": "zone-boundary point k = (0.5, 0.5, 0.5)", "conduction_bottom_at": "zone-boundary point k = (0, 0, 0.5)", "least_direct_gap_eV": 0.74, "least_direct_gap_at": "zone-boundary point k = (0.5, 0.5, 0.5)", "band_gap_with_spin_orbit_eV": null}, "ground_state": {"method": "r²SCAN", "program": "dft", "energy_above_hull_meV_per_atom": 64, "band_gap_eV": 0.27, "band_gap_with_spin_orbit_eV": 0.27, "magnetic_order": "ferromagnetic", "kind_of_order_is_decided_in_this_method": false}, "notes_on_the_results": {"notes": ["Both edges belong to the majority spin.", "HSE06 with spin–orbit coupling isn't set up here for magnets. The change that the coupling makes in r²SCAN would leave a gap of 0.71 eV, but what it does to this partly filled shell there needn't hold in HSE06.", "The remaining notes are on the crystal's structure and ground state.", "The ground state's moments on plutonium are the spins alone, without the orbital moments that spin–orbit coupling brings. The real moments on plutonium, and their order, may be quite different, or they may vanish.", "The magnetic order is undecided, since the lowest states are too close to rank with confidence.", "The gap depends on the order: in r²SCAN and on the same k-points, another state, with opposed spins and no net moment, has a gap that is 0.07 eV wider."]}, "run_times": {"this_property": ["HSE06 single point with band energies, 3 runs (12 atoms, 63 k-points, spin-polarised): from 2.0 min to 4.9 min (both of those: bands at 8 k-points) on 16 vCPUs, summing to 10 min.", "PBEsol+U single point, 3 runs (12 atoms, 16 k-points, spin-polarised): 9 to 49 s each on 4 vCPUs (Intel Xeon), summing to 81 s.", "PBEsol+U search for the lowest filling of the orbitals (12 atoms, 16 k-points, spin-polarised, light settings): 1.8 min on 4 vCPUs (Intel Xeon).", "Together these used 2.9 vCPU-hours."]}}